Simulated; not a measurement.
{"formula": "GaTiTaO6", "space_group": "P4_2nm", "property": "lattice thermal conductivity", "of": {"temperature_K": 300}, "method": {"name": "harmonic phonons by finite displacements in r²SCAN", "program": "Our DFT code for the forces and phonopy 4.13 for the interpolation, with our own scripts for the force constants and sums", "known_error": "In our tests of r²SCAN, 11 of 136 crystals with a measured structure had an imaginary mode, and in 7 crystals whose lowest mode was at 20i to 73i cm⁻¹, VASP's lay within 9 cm⁻¹ of it."}, "notes": ["The values leave out spin–orbit coupling.", "The remaining notes are on the crystal's structure and ground state.", "The gap in r²SCAN is typically 20 to 30% too narrow, by our tests."], "caution": "Some of these results are doubtful; see the notes after them.", "structure": {"cell": {"a": 4.624, "c": 8.992}, "sites": [["Ga", "2a", 0, 0, 0], ["Ti", "2a", 0, 0, 0.332], ["Ta", "2a", 0, 0, 0.666], ["O", "4c", 0.1953, 0.1953, 0.1673], ["O", "4c", 0.1955, 0.1955, 0.4982], ["O", "4c", 0.199, 0.199, 0.8321]], "relaxed_in": "r²SCAN", "starting_structure": "a calculated one from the Materials Project"}, "values": {"conductivity_W_per_m_K": null}, "ground_state": {"method": "r²SCAN", "program": "our DFT code", "energy_above_hull_meV_per_atom": 24, "magnetic_order": "none"}, "notes_on_the_results": {"notes": ["No conductivity was calculated, since the Boltzmann equation needs every phonon to be real.", "There are imaginary modes at 2 of the 6 wavevectors that were calculated. The lowest calculated mode is 32i cm⁻¹ at M. It has 73% of its kinetic energy on Ta and 27% on Ti, and moves the atoms mostly perpendicular to c. Ti moves furthest. So the crystal would distort at 0 K, unless zero-point motion prevents it. Heat can make such a structure stable, which harmonic phonons can't show."]}, "run_times": {"this_property": ["Our DFT code, r²SCAN single point (18 atoms, 128 k-points): 17 s on 4 vCPUs (AMD EPYC).", "Our DFT code, r²SCAN single point, 73 runs: from 9 s (18 atoms, 128 k-points) to 40 s (36 atoms, 64 k-points) on 16 vCPUs (AMD EPYC), summing to 25 min.", "Our DFT code, r²SCAN DFPT permittivity and Born charges with their ground state (18 atoms, 72 k-points, further k-points of its own for the field's response): 22 s on 4 vCPUs (AMD EPYC 9R45).", "phonopy, phonon spectrum and thermal properties from given force constants (18 atoms): 3 s on 4 vCPUs (AMD EPYC).", "phonopy, phonon density of states from given force constants (18 atoms): 2 s on 4 vCPUs (AMD EPYC).", "Together these used 6.8 vCPU-hours."]}}